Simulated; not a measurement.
{"formula": "Ba2RuIrO6", "space_group": "R-3m", "property": "effective masses", "method": {"name": "r²SCAN without spin–orbit coupling or phonons, as the bare bands' conductivity masses, averaged over each edge's carriers at 300 K", "program": "The DFT code and BoltzTraP2 26.3.1", "known_error": "We have no test on magnets or on bands as narrow as its electrons', whose masses depend strongly on the functional, and whose real carriers often hop as small polarons."}, "notes": ["A carrier's mass is the harmonic mean over directions.", "The distance to the next band is the least at one k-point, among the states within 0.1 eV of the edge.", "Spin–orbit coupling on its heavy atoms can change the masses markedly.", "The moments are held in their order, which a real crystal may have lost at 300 K. Another order, even of nearly the same energy, can halve or double a heavy mass.", "Values are capped at 50 mₑ. A heavier mass is only rough, and the interpolation's noise can make it far too light.", "Coordinates of k are in the reciprocal axes of the conventional cell.", "The remaining notes are on the crystal's structure and ground state.", "The magnetic orders were compared without spin–orbit coupling, which is strong on Ru, and can change which is lowest.", "r²SCAN can choose the wrong magnetic order, or give one to a crystal that really has none."], "caution": "Some of these results are doubtful; see the notes after them.", "values": {"electron_mass_mₑ": 7.1, "electron_masses_by_direction_mₑ": {"in the ab plane": 4.8, "along c": "over 50"}, "electron_density_of_states_mass_mₑ": 13, "effective_density_of_conduction_states_at_300_K_per_cm3": 1.2e+21, "conduction_bottom_at": "near k = (0.33, 0.3, 0.13)", "distance_to_the_next_conduction_band_of_its_spin_eV": 0.02, "hole_mass_mₑ": 1.5, "hole_masses_by_direction_mₑ": {"in the ab plane": 9.6, "along c": 0.57}, "hole_density_of_states_mass_mₑ": 4.7, "effective_density_of_valence_states_at_300_K_per_cm3": 2.5e+20, "valence_top_at": "zone-boundary point k = (0, 0, 1.5)", "distance_to_the_next_valence_band_of_its_spin_eV": 0.04}, "structure": {"cell": {"a": 5.745, "c": 28.888}, "sites": [["Ba", "6c", 0, 0, 0.1252], ["Ba", "6c", 0, 0, 0.2887], ["Ru", "6c", 0, 0, 0.4097], ["Ir", "3a", 0, 0, 0], ["Ir", "3b", 0, 0, 0.5], ["O", "18h", 0.1544, 0.8456, 0.4539], ["O", "18h", 0.1648, 0.8352, 0.0401]], "relaxed_in": "r²SCAN", "starting_structure": "a calculated one from the Alexandria database"}, "ground_state": {"method": "r²SCAN", "program": "dft", "energy_above_hull_meV_per_atom": 7, "magnetic_order": "antiferromagnetic", "kind_of_order_is_decided_in_this_method": false}, "notes_on_the_results": {"notes": ["Electrons, whose edge lies at a point near k = (0.33, 0.3, 0.13): 4.85 mₑ in the ab plane and 110 along c, with a harmonic mean of 7.12. Their density-of-states mass, with all bands and valleys, is 13.2 mₑ. At the edge's own wavevector, the next band of its spin lies 0.06 eV higher. Among the states within 0.1 eV of the edge, that vertical distance falls to about 0.02 eV.", "HSE06 puts the valence top at zone-boundary point k = (0, 0.5, 1), so the holes' masses may differ from these.", "The gap of these bands, 0.48 eV, is well under HSE06's, 1.28, but HSE06 can overstate the gaps of such compounds, so either may be the nearer.", "The real crystal may be a metal, without these band edges.", "The remaining notes are on the crystal's structure and ground state.", "The magnetic order is undecided, since a last start reached a state below the one that is given, and no other orders were tried there.", "Relaxed from bonds that are long and short in turn from ion to ion, which the starting structure's symmetry forbids, the crystal reaches a state with opposed spins that lies 23 meV per Ru below the state that is given, with a gap of about 0.6 eV. That shifts atoms by up to 0.30 Å, and the gain includes any tilts or other moves that come with it. So it would distort, and the values are the undistorted crystal's.", "Without a U, the gap in r²SCAN of a compound with moments on an open d shell can be several times too narrow."]}, "run_times": {"this_property": ["r²SCAN single point with band energies, 6 runs (20 atoms, 200 k-points, spin-polarised): from 22 s (bands at 1 k-point) to 2.0 min (bands at 320 k-points) on 16 vCPUs (AMD EPYC), summing to 6.8 min.", "BoltzTraP2, band interpolation and Boltzmann transport (20 atoms, 14 bands, 408 irreducible k-points): 8 s on 4 vCPUs (Intel Xeon).", "Together these used 1.8 vCPU-hours."]}}